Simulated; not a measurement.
{"formula": "Pt2AuIn4", "space_group": "R-3m", "property": "orbital make-up of the electronic states", "method": {"name": "r²SCAN, with Löwdin's projections of the states", "program": "our DFT code", "known_error": "In our tests on 61 crystals, our DFT code and VASP agreed within 0.05 eV on a centre and 1 point on a share nine times in ten, but another choice of orbitals often changes a share by 10 to 60% of itself, and typically moves a centre by 0.1 eV, or by 0.3 for an early metal's d and 0.7 for a metal's p."}, "notes": ["Our DFT code projects the states on free atoms' orbitals, made orthogonal by Löwdin's method, and our own script averages over energy, so counts and shares are approximate.", "A shell's centre is the mean energy of the middle 80% of its filled states, over all its element's atoms, and its marks are the means around their 10% and 90% points. Its count includes its share of the bonds, so a formally empty shell has one too.", "Energies are from the Fermi level, and states are counted down to −12 eV, or −17 for In 5s and In 5p. A shell may have gaps between its marks, so its centre is a mean and needn't be a level. Weight in a distant band can pull a mark far out, and the centre too.", "Densities of states are of both spins, and are converged to about 5%, except beside narrow peaks and in dips. Those at the Fermi level are averaged over about 0.1 eV, so beside a steep edge they take in its tail.", "The rest of the states lies in shells that aren't named, such as most elements' outer s, or in no orbital, as between the atoms. Most metals' empty p shells aren't projected on, so their neighbours' counts and shares take in part of that weight.", "These states are calculated without spin–orbit coupling, which would split Au 5d, In 5p and Pt 5d."], "values": {"filled_shells": {"Pt 5d": {"electrons_per_atom": 9.1, "centre_eV": -3.38, "lower_mark_eV": -5.2, "upper_mark_eV": -2.1}, "Au 5d": {"electrons_per_atom": 9.6, "centre_eV": -4.75, "lower_mark_eV": -5.9, "upper_mark_eV": -3.1}, "In 5s": {"electrons_per_atom": 1.2, "centre_eV": -5.57, "lower_mark_eV": -8.5, "upper_mark_eV": -1.1}, "In 5p": {"electrons_per_atom": 1.9, "centre_eV": -3.58, "lower_mark_eV": -7.5, "upper_mark_eV": -0.5}}, "states_at_the_fermi_level_per_eV_per_atom": 0.39, "mean_states_per_eV_per_atom_in_ranges_from_the_fermi_level": {"−1.5 to 0 eV": 0.4, "−0.3 to 0 eV": 0.41, "0 to 0.3 eV": 0.4, "0 to 1.5 eV": 0.32}, "shares_at_the_fermi_level_percent": {"In 5p": 61, "Pt 5d": 16, "In 5s": 13, "Au 5d": 2, "the rest": 9}, "states_at_the_fermi_level_per_eV_per_atom_of_its_element": {"Pt 5d": 0.22, "Au 5d": 0.068, "In 5s": 0.087, "In 5p": 0.42}}, "structure": {"cell": {"a": 4.301, "c": 28.457}, "sites": [["Pt", "6c", 0, 0, 0.0976], ["Au", "3a", 0, 0, 0], ["In", "6c", 0, 0, 0.1974], ["In", "6c", 0, 0, 0.386]], "relaxed_in": "r²SCAN", "starting_structure": "a calculated one from the Alexandria database"}, "ground_state": {"method": "r²SCAN", "program": "our DFT code", "energy_above_hull_meV_per_atom": 32, "magnetic_order": "none"}, "notes_on_the_results": {"notes": ["Within 1.5 eV of the Fermi level the density of states, per eV and atom and averaged over about 0.1 eV, is highest (0.45) at −0.35 eV. Within 1.5 eV of the Fermi level it is lowest (0.28) at +1.10 eV."]}, "run_times": {"this_property": ["Our DFT code, r²SCAN single point with density of states (7 atoms, 10×10×10 k-mesh, 18×18×18 k-mesh for the density of states): 40 s on 16 vCPUs (AMD EPYC)."]}}